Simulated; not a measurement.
{"material": "amorphous SiO₂/largely crystalline HfO₂ with an oxide layer of 75% Sn and 25% La", "family": "dipole layers between amorphous silica and largely crystalline hafnia", "design": {"dopant": "Sn", "codopant": "La", "share": 25}, "added_cations_1e14_per_cm2": {"La": 1.81, "Sn": 5.44}, "method": "Learned potentials made this structure. NEP89 quenched the two films, and PET-MAD relaxed them, and then, with every mass set to 25 u, melted the middle of the stack at 5000 K, held it at 3200 K for 4.5 ps, cooled it to 1400 K in 9 ps and then to 100 K, and relaxed it. r²SCAN at 500 eV (PAW, Γ point, dipole correction) then relaxed it for up to 12 steps, towards 0.12 eV/Å. Atoms tagged 0 stayed where the potentials put them, and those tagged 2 moved as one body. The undoped stacks' and crystalline oxides' values were calculated beforehand in the DFT code, with the same PAW files. A threshold shift is the vacuum step of a blank, which is the same stack with a layer of HfO₂, less this stack's.", "check_against_measurements": "This method missed its check: for six elements, differences between mean shifts were 0.32 V off, where 0.25 was allowed and predicting no change gives 0.44. That supports a large change's direction, and not its size. The other quantities are unchecked. No measured shift was compared for Sn.", "limits": "There is no silicon channel, gate metal or fixed charge, and the layer was put at the interface by hand. The potentials have no explicit long-range electrostatics. PET-MAD's energies favour large dipoles more than r²SCAN's do, so it probably exaggerates differences between layers. The slab's free faces can set its gap. The melt's height is fixed by an assumed volume for each oxide, which the added thickness mostly repeats.", "note": "This is one small glass. Its step scatters from glass to glass by 0.6 to 1.2 V, depending on the layer, so only the mean of many is a prediction. A state's shares are as the DFT code divides it among the atoms, and another division would give other shares.", "zero_of_the_shifts": "The blank only adds HfO₂ to HfO₂, which should shift nothing, yet its vacuum step lies 0.26 ± 0.05 V from that of the stack with no layer, for an unknown cause. So the zero of these shifts is unsure by about that much, and those from the blank were mostly more negative than the measured ones. This layer's mean shift is negative from the blank and positive from the stack with no layer, so the calculation doesn't show which way it moves a threshold.", "threshold_shift_of_all_cells_V": {"mean": -0.218, "standard_error": 0.074, "cells": 124, "mean_from_the_stack_with_no_layer": 0.048}, "r2SCAN": {"vacuum_step_hafnia_less_silica_eV": -0.75, "slab_gap_eV": 3.053, "highest_filled_state_shares": {"O": 0.95, "Si": 0.0, "Hf": 0.03, "Sn": 0.01, "La": 0.01}, "lowest_empty_state_shares": {"O": 0.61, "Si": 0.03, "Hf": 0.05, "Sn": 0.29, "La": 0.02}, "threshold_shift_V": -1.178, "largest_force_left_eV_per_angstrom": 0.068, "dopants": {"La": {"effective_coordination_number": 5.34, "oxygen_bond_angstrom": 2.457, "share_of_its_oxygens_on_Si": 0.5, "share_of_its_oxygens_on_Hf": 0.42}, "Sn": {"effective_coordination_number": 5.04, "oxygen_bond_angstrom": 2.036, "share_of_its_oxygens_on_Si": 0.36, "share_of_its_oxygens_on_Hf": 0.64}}, "Si_O_Si_bridges": 43, "oxygens_on_one_Si": 10, "O_O_bonds": 0}, "structure_from_the_learned_potentials": {"cell_angstrom": [10.5, 10.5, 29.0], "elements": "O O O O Si O O Si Si Si O O Si O O O O Si Si O O O O O Si Si O Si O O O O O Si Si Si O Si Si Si Si O O O O O O Si O O O O O O O O O O Si Si Si O O Si O O Si O O O Si O O O O O Hf O O Hf O O O O Hf O O O O O O O Hf O Hf O Hf O O Hf O O Hf Hf Hf Hf O Hf Hf O O Hf O O Hf O O O O O O Hf Hf O Hf O O O O O Hf Hf Hf O O Hf O Hf O O Hf O O O O O O Sn O La O Sn O O O Sn Sn O O Sn O O O Sn La O O", "tags": "10110100000110001001000101100101011111111000110110010101111011101001000121111222212212211111221112221112111221121212212121112112121222221221122211111111111111111111111", "positions_angstrom": [[2.102, 6.301, 10.369], [8.428, 9.501, 7.261], [1.366, 2.387, 9.303], [0.029, 4.206, 12.654], [6.46, 1.243, 5.784], [8.055, 9.414, 12.17], [7.334, 5.438, 5.501], [0.918, 10.482, 6.298], [5.293, 10.36, 8.029], [8.407, 6.592, 5.96], [3.147, 2.494, 5.867], [8.146, 4.386, 11.608], [7.276, 8.366, 11.189], [2.041, 4.934, 5.838], [6.105, 4.55, 7.751], [6.341, 0.931, 7.377], [5.389, 0.098, 9.612], [0.314, 2.493, 8.111], [7.405, 8.448, 7.956], [1.966, 9.656, 10.114], [0.814, 1.424, 7.021], [8.409, 8.034, 5.129], [5.873, 8.886, 7.568], [4.456, 5.085, 10.051], [0.693, 5.272, 6.705], [4.901, 9.142, 12.758], [5.596, 1.547, 11.926], [3.574, 0.929, 5.912], [9.287, 2.164, 8.504], [5.527, 2.798, 9.462], [3.861, 0.274, 7.388], [3.712, 10.147, 12.206], [2.281, 0.068, 5.4], [0.646, 9.39, 9.151], [10.322, 5.359, 13.81], [9.706, 4.119, 11.236], [8.729, 5.696, 13.818], [0.734, 6.38, 9.498], [9.207, 1.392, 9.95], [7.602, 5.551, 12.63], [2.158, 10.103, 11.678], [7.872, 6.982, 7.452], [10.147, 10.115, 5.35], [5.003, 0.852, 5.114], [5.68, 8.519, 11.503], [0.124, 7.89, 9.567], [0.218, 3.897, 7.37], [5.132, 1.521, 10.377], [3.527, 1.597, 10.339], [9.927, 5.966, 5.934], [1.153, 6.205, 7.933], [6.169, 5.243, 13.246], [7.592, 0.254, 5.124], [3.602, 2.964, 13.856], [3.555, 4.084, 7.878], [7.819, 1.151, 10.676], [3.476, 5.765, 12.481], [5.203, 1.252, 16.168], [2.147, 2.273, 10.696], [6.264, 4.364, 6.119], [3.131, 5.216, 10.992], [10.086, 0.019, 9.696], [10.242, 5.216, 10.13], [4.898, 4.13, 8.792], [9.916, 2.558, 10.904], [6.743, 2.852, 5.67], [3.355, 4.049, 6.252], [2.381, 3.783, 11.206], [0.94, 9.397, 7.502], [4.732, 4.597, 5.564], [8.635, 9.6, 5.651], [7.536, 8.48, 9.59], [4.567, 9.57, 22.07], [5.498, 5.866, 18.909], [0.77, 8.913, 18.118], [6.292, 0.477, 18.999], [9.367, 4.316, 18.079], [7.336, 0.824, 23.83], [2.038, 9.569, 21.864], [0.796, 2.571, 23.452], [7.335, 7.826, 23.842], [6.002, 3.061, 18.25], [7.335, 4.319, 23.836], [4.892, 4.325, 23.879], [4.532, 1.258, 14.242], [4.892, 7.819, 23.881], [4.571, 2.573, 22.065], [8.628, 7.821, 20.246], [8.704, 2.378, 18.492], [8.043, 4.333, 20.018], [3.546, 3.94, 19.979], [0.237, 0.04, 15.898], [6.041, 2.571, 23.459], [9.814, 9.57, 22.073], [4.426, 4.34, 18.183], [5.641, 8.593, 17.051], [7.219, 2.339, 19.727], [4.894, 0.823, 23.881], [7.287, 6.079, 21.881], [6.039, 9.57, 23.462], [3.378, 6.208, 17.649], [3.285, 8.123, 20.111], [9.819, 0.912, 17.592], [0.79, 6.071, 23.455], [1.92, 2.711, 19.637], [2.108, 9.761, 19.65], [1.667, 7.972, 15.437], [3.452, 7.821, 22.35], [6.035, 6.072, 23.462], [0.904, 0.948, 18.919], [10.484, 2.558, 16.702], [8.7, 7.823, 22.363], [9.215, 0.939, 13.603], [7.285, 9.572, 21.877], [7.234, 6.286, 19.804], [4.57, 6.073, 22.062], [10.148, 4.325, 23.883], [7.86, 1.019, 16.426], [2.089, 7.824, 23.828], [8.2, 4.075, 16.466], [9.816, 6.074, 22.069], [4.478, 7.743, 18.506], [7.525, 9.53, 19.838], [3.114, 0.878, 20.222], [3.456, 4.322, 22.347], [8.463, 0.772, 20.345], [2.559, 3.642, 17.535], [2.042, 2.574, 21.864], [9.214, 7.965, 15.793], [2.089, 4.318, 23.821], [1.884, 5.302, 16.621], [3.457, 0.821, 22.347], [8.703, 4.323, 22.362], [10.149, 0.822, 23.881], [9.818, 2.575, 22.069], [0.794, 9.569, 23.454], [8.384, 6.217, 18.201], [8.706, 0.822, 22.359], [2.089, 0.819, 23.818], [5.188, 4.19, 16.001], [9.639, 7.745, 17.616], [2.039, 6.078, 21.868], [10.146, 7.819, 23.886], [7.291, 2.577, 21.875], [1.459, 9.068, 12.715], [3.279, 9.526, 17.926], [7.697, 6.901, 11.741], [4.514, 4.699, 14.137], [6.087, 8.101, 19.749], [9.767, 9.009, 13.956], [0.38, 3.816, 19.408], [6.369, 10.368, 17.062], [6.503, 2.24, 14.157], [0.551, 4.667, 15.064], [3.041, 5.763, 14.956], [2.008, 9.649, 16.387], [2.428, 7.288, 13.687], [1.584, 1.174, 11.828], [2.805, 0.464, 15.034], [6.765, 2.825, 16.122], [4.226, 8.074, 13.735], [5.833, 10.142, 13.669], [0.535, 6.726, 13.309], [7.429, 0.956, 12.693], [0.615, 2.12, 14.583], [0.256, 5.928, 17.524], [8.527, 9.536, 18.05]]}, "structure_after_r2SCAN": {"cell_angstrom": [10.5, 10.5, 29.0], "elements": "O O O O Si O O Si Si Si O O Si O O O O Si Si O O O O O Si Si O Si O O O O O Si Si Si O Si Si Si Si O O O O O O Si O O O O O O O O O O Si Si Si O O Si O O Si O O O Si O O O O O Hf O O Hf O O O O Hf O O O O O O O Hf O Hf O Hf O O Hf O O Hf Hf Hf Hf O Hf Hf O O Hf O O Hf O O O O O O Hf Hf O Hf O O O O O Hf Hf Hf O O Hf O Hf O O Hf O O O O O O Sn O La O Sn O O O Sn Sn O O Sn O O O Sn La O O", "tags": "10110100000110001001000101100101011111111000110110010101111011101001000121111222212212211111221112221112111221121212212121112112121222221221122211111111111111111111111", "positions_angstrom": [[2.105, 6.355, 10.316], [8.428, 9.501, 7.261], [1.359, 2.435, 9.295], [0.022, 4.259, 12.575], [6.46, 1.243, 5.784], [8.042, 9.486, 12.11], [7.334, 5.438, 5.501], [0.918, 10.482, 6.298], [5.293, 10.36, 8.029], [8.407, 6.592, 5.96], [3.147, 2.494, 5.867], [8.128, 4.414, 11.528], [7.291, 8.408, 11.156], [2.041, 4.934, 5.838], [6.105, 4.55, 7.751], [6.341, 0.931, 7.377], [5.387, 0.098, 9.607], [0.314, 2.493, 8.111], [7.405, 8.448, 7.956], [2.004, 9.724, 10.035], [0.814, 1.424, 7.021], [8.409, 8.034, 5.129], [5.873, 8.886, 7.568], [4.479, 5.12, 10.016], [0.693, 5.272, 6.705], [4.941, 9.191, 12.732], [5.554, 1.578, 11.878], [3.574, 0.929, 5.912], [9.287, 2.164, 8.504], [5.56, 2.814, 9.445], [3.861, 0.274, 7.388], [3.775, 10.201, 12.119], [2.281, 0.068, 5.4], [0.651, 9.418, 9.144], [10.322, 5.456, 13.691], [9.685, 4.144, 11.171], [8.73, 5.751, 13.715], [0.723, 6.413, 9.481], [9.198, 1.404, 9.943], [7.618, 5.616, 12.524], [2.224, 10.167, 11.593], [7.872, 6.982, 7.452], [10.147, 10.115, 5.35], [5.003, 0.852, 5.114], [5.702, 8.508, 11.496], [0.126, 7.925, 9.571], [0.218, 3.897, 7.37], [5.13, 1.536, 10.33], [3.531, 1.639, 10.232], [9.927, 5.966, 5.934], [1.153, 6.205, 7.933], [6.155, 5.394, 13.083], [7.592, 0.254, 5.124], [3.63, 3.117, 13.661], [3.555, 4.084, 7.878], [7.781, 1.196, 10.621], [3.501, 5.896, 12.375], [5.171, 1.432, 15.927], [2.182, 2.334, 10.653], [6.264, 4.364, 6.119], [3.142, 5.282, 10.926], [10.087, 0.033, 9.712], [10.237, 5.237, 10.076], [4.898, 4.13, 8.792], [9.905, 2.575, 10.887], [6.743, 2.852, 5.67], [3.355, 4.049, 6.252], [2.409, 3.844, 11.156], [0.94, 9.397, 7.502], [4.732, 4.597, 5.564], [8.635, 9.6, 5.651], [7.55, 8.534, 9.566], [4.645, 9.733, 21.736], [5.564, 6.021, 18.594], [0.837, 9.067, 17.892], [6.328, 0.625, 18.689], [9.395, 4.461, 17.789], [7.414, 0.987, 23.496], [2.116, 9.731, 21.53], [0.874, 2.733, 23.118], [7.414, 7.989, 23.508], [6.044, 3.208, 17.985], [7.413, 4.482, 23.502], [4.97, 4.487, 23.544], [4.518, 1.396, 13.998], [4.97, 7.981, 23.547], [4.649, 2.735, 21.731], [8.711, 7.98, 19.877], [8.723, 2.538, 18.188], [8.103, 4.484, 19.704], [3.605, 4.118, 19.73], [0.248, 0.166, 15.668], [6.119, 2.734, 23.125], [9.892, 9.733, 21.739], [4.476, 4.492, 17.947], [5.707, 8.713, 16.745], [7.266, 2.484, 19.439], [4.972, 0.986, 23.547], [7.365, 6.242, 21.547], [6.117, 9.733, 23.128], [3.403, 6.333, 17.424], [3.364, 8.279, 19.798], [9.836, 1.047, 17.369], [0.868, 6.234, 23.121], [1.977, 2.853, 19.316], [2.182, 9.916, 19.36], [1.644, 8.111, 15.257], [3.531, 7.984, 22.016], [6.113, 6.234, 23.128], [0.955, 1.094, 18.642], [10.52, 2.682, 16.458], [8.778, 7.985, 22.029], [9.249, 1.029, 13.438], [7.363, 9.735, 21.543], [7.289, 6.439, 19.483], [4.648, 6.236, 21.728], [10.226, 4.487, 23.549], [7.847, 1.158, 16.163], [2.167, 7.987, 23.494], [8.242, 4.209, 16.171], [9.894, 6.237, 21.735], [4.536, 7.875, 18.205], [7.566, 9.686, 19.505], [3.198, 1.038, 19.888], [3.534, 4.485, 22.013], [8.533, 0.918, 20.006], [2.623, 3.723, 17.319], [2.12, 2.736, 21.53], [9.256, 8.039, 15.611], [2.167, 4.481, 23.487], [1.897, 5.398, 16.475], [3.536, 0.984, 22.013], [8.782, 4.486, 22.028], [10.227, 0.985, 23.547], [9.896, 2.737, 21.735], [0.872, 9.731, 23.12], [8.392, 6.341, 17.866], [8.784, 0.985, 22.025], [2.167, 0.982, 23.484], [5.224, 4.36, 15.803], [9.692, 7.88, 17.44], [2.118, 6.24, 21.534], [10.225, 7.982, 23.552], [7.369, 2.74, 21.541], [1.513, 9.116, 12.588], [3.36, 9.684, 17.619], [7.791, 6.953, 11.633], [4.516, 4.853, 13.99], [6.146, 8.246, 19.441], [9.811, 9.096, 13.808], [0.418, 3.925, 19.106], [6.335, 10.522, 16.753], [6.539, 2.391, 13.954], [0.553, 4.801, 14.95], [3.018, 5.867, 14.813], [2.021, 9.804, 16.151], [2.421, 7.382, 13.559], [1.648, 1.233, 11.787], [2.796, 0.598, 14.774], [6.785, 2.973, 15.906], [4.22, 8.166, 13.712], [5.875, 10.213, 13.616], [0.54, 6.794, 13.134], [7.437, 1.026, 12.629], [0.638, 2.246, 14.356], [0.314, 6.093, 17.376], [8.596, 9.706, 17.749]]}, "run_times": ["melt and quench of 2 cells with the learned potential PET-MAD, 64 runs (167 atoms): 2,199 to 6,487 s each on 4 vCPUs (AMD EPYC, Intel Xeon).", "r²SCAN relaxation, 127 runs (167 atoms): 126 to 1,233 s each on 16 vCPUs (AMD EPYC, Intel Xeon).", "HSE06 single point, 4 runs (167 atoms): 661 to 1,401 s each on 16 vCPUs (AMD EPYC, Intel Xeon)."]}